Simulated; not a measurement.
{"formula": "SrS", "space_group": "Fm-3m", "property": "the electronic and static permittivities, Born charges and optical vibrations at Γ", "method": {"name": "the dielectric response, starting from the crystal as relaxed in BLYP", "program": "our DFT code", "run_in": "BLYP", "as_run": ["Our DFT code calculated the response to a field and the vibrations at Γ by perturbation theory in BLYP, for the relaxed crystal."], "by_quantity": ["birefringence: BLYP, of the electrons alone, at long wavelengths; in size", "refractive index: BLYP, of the electrons alone, at long wavelengths"], "in_general": "Perturbation theory gives the electronic permittivity and, except in most magnets, the Born charges. Where it can't take the ground state's functional, another stands in. Harmonic vibrations give the ions' part. Against measurements, r²SCAN's electronic permittivity was typically 5% off (HSE06's 2%), at worst 31% high or 66% low, and the top frequency 3%. Across 120 crystals, r²SCAN's static permittivity was typically 4% off below 20, and 21% above. Our DFT code gives the electrons' response and force constants. A repeat uses VASP. Our own scripts take slopes where runs give only forces or Berry phases, impose symmetry and sum rules, find the modes, and apply Gonze and Lee's formulas."}, "notes": ["Our DFT code calculated the response to a field and the vibrations at Γ by perturbation theory in BLYP, for the relaxed crystal."], "structure": {"cell": {"a": 6.143}, "sites": [["Sr", "4a", 0, 0, 0], ["S", "4b", 0.5, 0.5, 0.5]], "relaxed_in": "BLYP", "starting_structure": "a measured one from the Crystallography Open Database"}, "values": {"electronic_permittivity": 4.43, "static_permittivity": 12.5, "refractive_index": 2.106, "birefringence": 0, "lowest_optical_vibration_at_Γ_in_cm⁻¹": 161, "highest_vibration_at_Γ_without_the_longitudinal_shift_in_cm⁻¹": 161, "highest_vibration_at_Γ_with_the_longitudinal_shift_in_cm⁻¹": 270}, "notes_on_the_results": {"notes": ["Electronic permittivity ε∞, with the ions held: 4.43. Well below the gap and above the vibrations, the mean gives a refractive index of 2.106.", "Born charges in e, as means over directions: Sr +2.41, S −2.41.", "Static permittivity, with the ions free and the cell held: 12.5. The ions' part comes from the vibration at 161 cm⁻¹, whose kinetic energy is 73% S and 27% Sr.", "Optical vibrations at Γ, without the longitudinal shift, in cm⁻¹: 161* (×3). Those marked * are infrared-active. With the field that a long polar wave brings, the highest frequency in any direction is 270 cm⁻¹."]}, "run_times": {"this_calculation": ["Our DFT code, BLYP DFPT Γ-point phonons, permittivity and Born charges with their ground state (2 atoms, 6×6×6 k-mesh, 6×6×6 k-mesh for the field's response in a reduced basis): 9 s on 4 vCPUs (Intel Xeon)."]}}